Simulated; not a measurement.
{"formula": "TmRh3B2", "space_group": "P6/mmm", "property": "electric field gradients and quadrupole couplings", "method": {"name": "r²SCAN", "program": "our DFT code", "known_error": "In our tests on 74 crystals, 83 quadrupole couplings of various elements lay typically 10% from the measured ones, and within 25% four times in five, though small ones can be far off."}, "notes": ["The gradients are for atoms at rest. Vzz is the tensor's principal value of largest size. A coupling is the size of eQVzz/h, for the isotope's tabulated quadrupole moment Q (Stone, IAEA, INDC(NDS)-0833, 2021).", "In our tests on five metals of lanthanides with 4f in the core, each relaxed in both codes, our DFT code's and VASP's gradients at atoms other than the lanthanide and Pt differed by up to a quarter, and small ones and their asymmetries by more.", "Any hyperfine field from the 4f moments of Tm is left out.", "The remaining notes are on the crystal's structure and ground state.", "Tm is calculated as trivalent, with its 4f electrons held in the core, so their moment and levels are left out. Its PAW file is pslibrary's, regenerated with an added f projector that was set by agreement with VASP."], "caution": "Some of these results are doubtful; see the notes after them.", "structure": {"cell": {"a": 5.363, "c": 3.105}, "sites": [["Tm", "1a", 0, 0, 0], ["Rh", "3g", 0.5, 0, 0.5], ["B", "2c", "1/3", "2/3", 0]], "relaxed_in": "r²SCAN", "starting_structure": "a calculated one from the Materials Project"}, "values": {"sites": {"Tm": {"Vzz_1e21_V_per_m2": null}, "Rh": {"Vzz_1e21_V_per_m2": 7.07, "asymmetry": 0.79}, "B": {"Vzz_1e21_V_per_m2": -0.47, "asymmetry": 0.0, "Vzz_axis": "along c", "isotope": "11B", "quadrupole_coupling_size_MHz": 0.457, "highest_NQR_line_MHz": 0.228}}}, "ground_state": {"method": "r²SCAN", "program": "our DFT code", "energy_above_hull_meV_per_atom": 3, "magnetic_order_without_4f_moments": "none"}, "notes_on_the_results": {"notes": ["In 10²¹ V/m², Vzz comes out as +16.2 (asymmetry 0.00) at Tm. That isn't given as a value, since the 4f electrons are frozen as a round shell, which leaves out their own gradient.", "By Löwdin's projections, B's p orbital along the axis of Vzz holds 0.86 electrons, and the two across it 0.83 each on average. These counts move charge from anions to cations, so they compare only between sites with like neighbours, and to about 0.03 electron. In our tests an imbalance of under 0.2 electron followed the gradient poorly.", "At Rh, a coarser mesh of k-points may change the gradient by up to a quarter, or by 0.04 × 10²¹ V/m² where it is small."]}, "run_times": {"this_property": ["Our DFT code, r²SCAN single point with electric field gradients, 2 runs (6 atoms): 16 s (2,880 k-points) and 23 s (5,850 k-points) on 4 vCPUs (AMD EPYC).", "Our DFT code, r²SCAN single point (6 atoms, 1,296 k-points): 13 s on 4 vCPUs (AMD EPYC).", "Together these used 3.5 vCPU-minutes."]}}